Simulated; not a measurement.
{"formula": "Ce2SI2", "space_group": "R-3m", "property": "band gap", "method": {"name": "HSE06, without phonons or spin–orbit coupling", "program": "dft", "known_error": "In our tests HSE06 left no gap in two magnets that are measured to have one of about 1 eV or more."}, "notes": ["The calculation keeps the crystal's symmetry, so it could miss a gap that needs orbitals or charges to order, or atoms to pair.", "The remaining notes are on the crystal's structure and ground state.", "r²SCAN leaves the 4f electron of trivalent Ce at the Fermi level, which can make an insulator a metal. A partly filled 4f shell has several states in r²SCAN, and a calculation can end in one that is up to 0.1 eV per atom above the lowest.", "Without a U, r²SCAN+rVV10 can turn an insulating oxide or halide with moments into a metal.", "r²SCAN+rVV10 can give a metal moments that are too large, or that the real one lacks, and can choose the wrong order."], "caution": "Some of these results are doubtful; see the notes after them.", "values": {"band_gap_eV": 0.0}, "structure": {"cell": {"a": 4.223, "c": 32.02}, "sites": [["Ce", "6c", 0, 0, 0.3805], ["S", "3a", 0, 0, 0], ["I", "6c", 0, 0, 0.2199]], "relaxed_in": "r²SCAN+rVV10", "starting_structure": "a calculated one from the Open Quantum Materials Database"}, "ground_state": {"method": "r²SCAN+rVV10", "program": "dft", "energy_above_hull_meV_per_atom": 0, "band_gap_eV": 0.0, "band_gap_with_spin_orbit_eV": 0.0, "magnetic_order": "antiferromagnetic", "kind_of_order_is_decided_in_this_method": false}, "notes_on_the_results": {"notes": ["HSE06's state is the lower of two that were found with the d or f orbitals filled differently, by 9 meV per atom.", "The remaining notes are on the crystal's structure and ground state.", "The magnetic order is undecided, since the states that were compared may fill their orbitals differently.", "In its magnetic order, a distortion strains the crystal by up to 0.2%, which is averaged out in the structure that is given.", "Spin–orbit coupling takes the ground state's density of states at the Fermi level from 0.39 to 0.17 per eV per atom."]}, "run_times": {"this_property": ["HSE06 single point with band energies (10 atoms, 48 k-points, bands at 15 k-points, spin-polarised): 60 min on 16 vCPUs (AMD EPYC).", "HSE06 single point with band energies (10 atoms, 48 k-points, bands at 15 k-points, spin-polarised): 20 min on 32 vCPUs (Intel Xeon).", "PBEsol+U single point, 2 runs (10 atoms, 8 k-points, spin-polarised): 37 s to 4.0 min each on 4 vCPUs (Intel Xeon).", "PBEsol+U search for the lowest filling of the orbitals (10 atoms, 8 k-points, spin-polarised, light settings): 83 s on 4 vCPUs (Intel Xeon).", "Together these used 27 vCPU-hours."]}}